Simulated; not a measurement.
{"formula": "GeTe", "space_group": "R3m", "property": "the elastic constants, and the bulk, shear and Young's moduli", "method": {"name": "small strains, starting from the crystal as relaxed in PBEsol", "program": "our DFT code", "run_in": "PBEsol", "as_run": ["Our DFT code strained the relaxed crystal, in PBEsol."], "by_quantity": ["bulk modulus: PBEsol, Hill's mean"], "in_general": "The cell is strained slightly along each independent direction, its atoms are relaxed, and the elastic constants are read from the stresses, in the ground state's own method and magnetic order. The moduli are Hill's means for a dense polycrystal at 0 K. They say how a perfect crystal gives at first, and nothing of when it yields or breaks. Our DFT code, VASP or ABINIT gives the forces and stresses, and our own scripts fit the constants to them. Outside our DFT code they also relax the atoms, and they correct VASP's stress for its cutoff."}, "notes": ["Our DFT code strained the relaxed crystal, in PBEsol."], "caution": "Some of these results are doubtful; see the notes after them.", "structure": {"cell": {"a": 4.162, "c": 10.475}, "sites": [["Ge", "3a", 0, 0, 0], ["Te", "3a", 0, 0, 0.4762]], "relaxed_in": "PBEsol", "starting_structure": "a calculated one from the Materials Project"}, "values": {"bulk_modulus_in_GPa": 43, "shear_modulus_in_GPa": 33, "Young's_modulus_in_GPa": 79}, "notes_on_the_results": {"notes": ["Elastic constants in GPa (atoms relaxed under strains of about 1%, x along a and y in the plane of a and b): C₁₁ = 106, C₁₂ = 17.7, C₁₃ = 25.4, C₃₃ = 54.5, C₄₄ = 40.9, C₁₄ = −22.5.", "A polycrystal, by Hill's mean: bulk modulus 43.2 GPa, shear modulus 33.1 GPa, Young's modulus 79.1 GPa, Poisson's ratio 0.20. The crystal is so anisotropic that the mean is only a rough guide, since Reuss's and Voigt's bounds put the shear modulus between 27.8 and 38.4 GPa."]}, "run_times": {"this_calculation": ["Our DFT code, PBEsol relaxation in a fixed cell for the elastic constants, 5 runs (2 atoms, 1,024 k-points): from 6 s (3 steps) to 11 s (5 steps) on 4 vCPUs (AMD EPYC), summing to 44 s."]}}